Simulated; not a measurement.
{"formula": "SrLaMnO4", "space_group": "I4mm", "property": "orbital make-up of the electronic states", "method": {"name": "r²SCAN+U (U = 1.7 eV on Mn), with Löwdin's projections of the states", "program": "our DFT code", "known_error": "In our tests on eleven compounds of Cr to Ni, VASP's U, which acts on other orbitals than our DFT code's, gave the d states 1 to 9 points more of the valence edge, in one made the lowest empty state another band's, and moved the d states' centre up by up to 0.4 eV and the anion's p down by up to 0.6 in the five where those were compared, while another choice of orbitals often changes a share by 10 to 60% of itself."}, "notes": ["Our DFT code projects the states on free atoms' orbitals, made orthogonal by Löwdin's method, and our own script averages over energy, so counts and shares are approximate.", "A shell's centre is the mean energy of the middle 80% of its filled states, over all its element's atoms, and its marks are the means around their 10% and 90% points. Its count includes its share of the bonds, so a formally empty shell has one too.", "What a shell has below the lowest energy that is counted, as in the 2s bands of N, O and F, is left out, so its count can be short.", "Energies are from the Fermi level, and states are counted down to −12 eV. A shell may have gaps between its marks, so its centre is a mean and needn't be a level. Weight in a distant band can pull a mark far out, and the centre too.", "The U lowers the filled states of the shell that it acts on and raises the empty ones, so these figures depend on its size.", "Densities of states are of both spins, and are converged to about 5%, except beside narrow peaks and in dips. Those at the Fermi level are averaged over about 0.1 eV, so beside a steep edge they take in its tail.", "The rest of the states lies in shells that aren't named, such as most elements' outer s, or in no orbital, as between the atoms. Most metals' empty p shells aren't projected on, so their neighbours' counts and shares take in part of that weight.", "The empty d shell of Sr is projected on for the shares, and not for the counts.", "The d shells of Sr and La are wide enough to take in part of the neighbours' states, so their weight in the filled states and at the Fermi level can be too high.", "The f shell of La is empty in the free atom, so its count is mixed in from other states, and its weight in the filled states and at the Fermi level depends much on the projection.", "The remaining notes are on the crystal's structure and ground state.", "r²SCAN+U can choose the wrong magnetic order, or give one to a crystal that really has none."], "caution": "The crystal's structure or ground state is in some doubt; see the notes after the results.", "values": {"filled_shells": {"La 5d": {"electrons_per_atom": 1.2, "centre_eV": -3.88, "lower_mark_eV": -5.8, "upper_mark_eV": -2.5}, "La 4f": {"electrons_per_atom": 0.2, "centre_eV": -3.08, "lower_mark_eV": -5.2, "upper_mark_eV": -2.2}, "Mn 3d": {"electrons_per_atom": 4.9, "centre_eV": -4.33, "lower_mark_eV": -6.5, "upper_mark_eV": -1.4}, "O 2p": {"electrons_per_atom": 5.0, "centre_eV": -3.61, "lower_mark_eV": -5.9, "upper_mark_eV": -2.2}}, "states_at_the_fermi_level_per_eV_per_atom": 0.14, "mean_states_per_eV_per_atom_in_ranges_from_the_fermi_level": {"−1.5 to 0 eV": 0.095, "−0.3 to 0 eV": 0.13, "0 to 0.3 eV": 0.093, "0 to 1.5 eV": 0.063}, "shares_at_the_fermi_level_percent": {"O 2p": 48, "Mn 3d": 42, "La 5d": 2, "Sr 4d": 1, "La 4f": 1, "the rest": 5}, "states_at_the_fermi_level_per_eV_per_atom_of_its_element": {"Sr 4d": 0.013, "La 5d": 0.018, "La 4f": 0.008, "Mn 3d": 0.43, "O 2p": 0.12}}, "structure": {"cell": {"a": 3.847, "c": 12.774}, "sites": [["Sr", "2a", 0, 0, 0], ["La", "2a", 0, 0, 0.2856], ["Mn", "2a", 0, 0, 0.639], ["O", "2a", 0, 0, 0.4682], ["O", "2a", 0, 0, 0.8093], ["O", "4b", 0, 0.5, 0.1469]], "relaxed_in": "r²SCAN+U (U = 1.7 eV on Mn)", "starting_structure": "a calculated one from the Alexandria database"}, "ground_state": {"method": "r²SCAN+U", "program": "our DFT code", "energy_above_hull_meV_per_atom": 1, "magnetic_order": "ferromagnetic", "kind_of_order_is_decided_in_this_method": false}, "notes_on_the_results": {"notes": ["Within 1.5 eV of the Fermi level the density of states, per eV and atom and averaged over about 0.1 eV, is highest (0.15) at −1.05 eV. It stays above half of that from −1.18 to +0.18 eV. Unaveraged, it is under 0.002, as in a gap or a very light band, from about −1.77 to −1.42 eV.", "The remaining notes are on the crystal's structure and ground state.", "The magnetic order is undecided, since the lowest states are too close to rank with confidence.", "The Mn ions lie on a symmetry axis and, by a rough count from the net moment, may have their d level partly filled, and no run started from a Jahn–Teller distortion that alternates from ion to ion. So r²SCAN+U could have missed a gap that needs such a distortion, or an order of the orbitals or charges.", "The electrons with a U may settle in several states, and this is the lowest that a search found in this cell.", "The crystal comes out as a metal with its U, which suits insulators: a U favours moments, and an order of charges or orbitals that would open a gap can be missed."]}, "run_times": {"this_property": ["Our DFT code, r²SCAN+U single point with density of states, 2 runs (7 atoms, 10×10×10 k-mesh, 18×18×18 k-mesh for the density of states, spin-polarised): 40 to 62 s each on 16 vCPUs (AMD EPYC).", "Of these, the runs added for the analysis of the shells (methods run: r²SCAN+U) used 11 vCPU-minutes.", "Of these, the runs added for the analysis of the Fermi level (methods run: r²SCAN+U) used 17 vCPU-minutes.", "A calculation may also rest on runs that weren't added for it."]}}